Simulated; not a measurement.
{"fragment": "SiH3N(CH3)2", "formula": "SiC2H9N", "covered_by": "iPr-dad*, 1 in the cell, or 0.6 a nm²", "abbreviations": {"iPr-dad": "1,4-diisopropyl-1,4-diazabutadiene, C8H16N2"}, "face": "NiSi(111)", "about": "Part of a network of reactions for the thermal atomic layer deposition of NiSi on itself. The slab was cut from the crystal at rev-vdW-DF2's lattice (a = 5.156, b = 3.364, c = 5.600 Å), and is 8.2 Å thick, with its lowest 57% of atoms held and Ni and Si outermost. In rev-vdW-DF2 it had the lowest surface energy, by only 1 to 3%, of 39 endings of 9 low-index faces that aren't polar, each in its smallest cell, at chemical potentials midway between those of the film's equilibria with its two neighbouring solids. In rev-vdW-DF2's tests of this slab with Cl, CO and an adatom, a finer k-mesh than the energies' moved an energy of adsorption by up to 0.01 eV (0.8%), a wider cell (where the site was the same) by 0.009 eV (0.7%), and more held layers by 0.03 eV (2.3%), where the percentages are of those energies' mean size.", "method": "Plane-wave PAW DFT in our DFT code. rev-vdW-DF2 made the structures and vibrations, from starts that learned potentials proposed, and r²SCAN+rVV10, optB88-vdW and RPBE are single points on those structures. optB88-vdW is close kin to rev-vdW-DF2, so their agreement shows little. RPBE has no dispersion, so it binds large fragments too weakly, to the slab and to each other. A star marks what is adsorbed. Energies are electronic, with no zero-point energy unless they say so. PET-MAD ran with D3 dispersion. The slab is Ni56Si64, with its lowest 68 atoms held, in a cell of 1.54 nm² by 27.5 Å, with a dipole correction. Its k-mesh is 2×2 shifted for structures and 3×3 shifted for energies, which are extrapolated from a Gaussian smearing of 0.2 eV. Each energy had a search for lower electronic states. rev-vdW-DF2's also tested for a magnet, and the other methods have spin only where it found one. In a bond or a structure the slab's atoms are marked (s) and the layer's (l), and z is from the slab's highest atom under the layer alone. Atoms count as bonded within 1.22 times the sum of their covalent radii plus 0.1 Å, and hollows of different stacking aren't told apart. Wavenumbers are with the slab held still, so by the reduced mass the stretch of a bond to one of its atoms is too low, by up to about half where that atom is much the lighter. The layer is held still too, so the stretch of a heavy atom's bond to one of its light atoms can be several times too low. The layer's copies are spectators, and whatever the equation names is added to them. Every structure has that same count, which stay whole on the slab but are arranged anew, and its energy is taken against the layer alone, as its own search arranged it, which needn't be the lowest way. What is added can squeeze the spectators into the rest of a small cell, which can cost more than on a wide face at this coverage. Only a metal atom that is added, bare or in a complex, may bond to spectators, and not if one of its ligands is their like. Any other bond to one counts as another species, and so as another step. Whether such a layer would form, or last at a process's temperature, isn't tested here.", "the_layer_alone_in_rev-vdW-DF2": {"copies_by_their_bonds": {"C to 1 Si; N to 1 Si (×2)": 1}}, "known_errors": ["Against 9 binding energies of H, O and small molecules on Ru, Rh and Ir, derived from measurements, the mean absolute error was 0.33 eV (29% of the mean size) in rev-vdW-DF2, 0.49 (43%) in r²SCAN+rVV10, 0.33 (29%) in optB88-vdW and 0.29 (25%) in RPBE. In rev-vdW-DF2, all of them were too strong. RPBE's error is mostly that of NH₃ and two alkanes, which it binds too weakly or not at all. In rev-vdW-DF2, 7 differences between them of over 0.2 eV (0.61 on average) were 25% off, and 100% had the right sign. So rev-vdW-DF2 missed our pass mark (0.2 eV and 25%, with differences under 50% off and 85% right in sign). Trends between faces are barely tested. No measured case had a halogen, a precursor or a large ligand, or was on Mo or a compound.", "That check is of clean faces. Among spectators only two values were checked, water's binding among O on Ru and CO's barrier to burning among O on Rh (with 0.44 of a layer, against the measured 0.5), and the mean absolute error was 0.18 eV (20% of the mean size) in rev-vdW-DF2, 0.33 (37%) in r²SCAN+rVV10, 0.18 (21%) in optB88-vdW and 0.27 (30%) in RPBE. These are too few for a pass.", "A lower arrangement may exist. A fragment that is no step's reactant has seldom had such a start.", "Of 161 random states and tops on covered faces, a search twice as long from another seed found one lower by over 0.1 eV for 29 (18%), by 1.12 eV at most, and only a higher one for 25. It found one for 1 of the 2 that had none.", "In 14 random cases with no spin in the narrower cells, VASP's r²SCAN+rVV10 gave the saddles' heights over their two ends within 0.008 eV of this program's on average (1.0% of their mean size), and 0.04 eV at worst."], "search": "The learned potential PET-MAD relaxed 56 starts, and then 40 changes to the lowest. The starts brought the free molecule down onto the layer or into a hole in it, or took its poses from the clean face, so a lower form may lie behind a barrier. Some were set aside, as it broke up (1 start). Another learned potential relaxed the lowest again. DFT relaxed 6 of the proposed structures. The given state is from one that was taken from the path of a step.", "reaction": "SiH3N(CH3)2(g) → SiH3N(CH3)2*", "its_energy_eV": {"covered": {"rev-vdW-DF2": -1.27, "r²SCAN+rVV10": -1.53, "optB88-vdW": -1.21, "RPBE": 0.07, "range": "1.60 eV, 157% of their mean size (0.32 eV without RPBE)", "signs": "differ, but only by RPBE's"}}, "entrance": "PET-MAD pressed the molecule through the layer onto the slab and lifted it off in several ways, and DFT relaxed only the highest point of the lowest one or two, with the height of its centre held and springs that keep its bonds from stretching far, which can raise it. A point whose layer then moved by over 0.8 Å is passed over, so the easiest way in may be lower. It lay 4.0 Å from the slab, and at -0.36 eV against the free molecule in rev-vdW-DF2. So no clear barrier over the gas was seen, but the potential may hide one further in. The layer moved by up to 0.7 Å in that relaxation, so a point further in may lie higher.", "in_rev-vdW-DF2": {"bonded": "N to 1 Si; Si to 1 Ni and 1 Si; H to 1 Ni", "bonds_to_the_slab_Å": {"N5–Si(s)": [1.89], "Si10–Si(s)": [2.4], "Si10–Ni(s)": [2.5], "H11–Ni(s)": [1.58]}, "own_bonds_Å": {"C1–N5": 1.48, "N5–C6": 1.48, "N5–Si10": 2.18, "Si10–H11": 1.8, "Si10–H12": 1.51, "Si10–H13": 1.51}, "bader_charge_e": -0.61, "bader_charges_e": {"C1": 0.28, "N5": -1.4, "C6": 0.29, "Si10": 1.83}, "work_function_eV": {"the_layer_alone": 3.88, "with_it": 3.59}, "to_the_nearest_spectators_Å": ["H3–H(l) 2.47"], "structure_Å": "C1 0.00 0.00 2.55; H2 0.48 -0.99 2.63; H3 -0.98 -0.13 2.07; H4 -0.15 0.41 3.56; N5 0.83 0.94 1.76; C6 2.05 1.24 2.54; H7 1.76 1.65 3.52; H8 2.65 0.33 2.69; H9 2.67 1.99 2.02; Si10 -0.32 2.78 1.53; H11 -1.15 4.38 1.46; H12 -1.08 2.55 2.81; H13 0.97 3.48 1.87; Si(s) 1.20 0.33 0.01; Si(s) -1.70 1.95 -0.24; Ni(s) -1.21 4.43 -0.12; H(l) -2.40 -0.97 3.91"}, "notes": ["So that value says nothing of the layer's effect, and isn't given."], "doubts": ["Some of these results are doubtful; see the notes after them."], "notes_on_the_results": {"doubts": ["In rev-vdW-DF2 1 of 6 starts of SiH3N(CH3)2* didn't stay as they were. The lowest of those became SiH2N(CH3)2* + H*, 0.18 eV below the given state, which may be short-lived."]}, "run_times": ["a search for a fragment's layers with the learned potential PET-MAD (276 atoms): 7,691 s on 16 vCPUs (AMD EPYC).", "anneals by molecular dynamics, and relaxations with a learned potential, and not DFT (146 atoms): 81 s on one shared H100.", "relaxations with a learned potential, and not DFT, 2 runs (146 to 159 atoms): 2 to 4 s each on one shared H100.", "rev-vdW-DF2 relaxation of a slab in our DFT code, 10 runs (146 to 159 atoms): 137 to 1,956 s each on 16 vCPUs (AMD EPYC, Intel Xeon).", "rev-vdW-DF2 single point on a slab in our DFT code, with a search for lower electronic states, 6 runs (146 to 159 atoms): 63 to 1,226 s each on 16 vCPUs (AMD EPYC, Intel Xeon).", "a search for a fragment's poses with the learned potential PET-MAD (133 atoms): 1,913 s on 16 vCPUs (Intel Xeon).", "a search for a fragment's poses among spectators with the learned potential PET-MAD (159 atoms): 1,762 s on 16 vCPUs (AMD EPYC).", "r²SCAN+rVV10 single point on a slab in our DFT code, with a search for lower electronic states, 4 runs (146 to 159 atoms): 261 to 491 s each on 16 vCPUs (AMD EPYC).", "optB88-vdW single point on a slab in our DFT code, with a search for lower electronic states, 4 runs (146 to 159 atoms): 124 to 381 s each on 16 vCPUs (AMD EPYC, Intel Xeon).", "RPBE single point on a slab in our DFT code, with a search for lower electronic states, 4 runs (146 to 159 atoms): 86 to 315 s each on 16 vCPUs (AMD EPYC, Intel Xeon).", "rev-vdW-DF2 force constants of an adsorbate by finite differences in our DFT code, 3 runs (159 atoms): 936 to 1,360 s each on 16 vCPUs (AMD EPYC, Intel Xeon).", "rev-vdW-DF2 relaxation with a molecule's height held in our DFT code, with the learned potential PET-MAD choosing the steps, 2 runs (159 atoms): 460 to 937 s each on 16 vCPUs (AMD EPYC, Intel Xeon)."]}